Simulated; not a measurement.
{"formula": "ZnGeAsP", "space_group": "I2_12_12_1", "property": "Raman spectrum", "method": {"name": "harmonic modes at Γ, from force constants, Born charges and Raman tensors by perturbation theory in r²SCAN, with Placzek's formula for a powder's areas at 532 nm and 300 K, off resonance", "program": "The DFT code, with our own scripts for the modes, their symmetries and their areas", "known_error": "In our tests on 40 insulators, half of 110 measured Raman lines were met within 1.4%, and nine in ten within 7%; the line of largest area was the one that is measured strongest in 8 of 10 crystals (whose spectra we took from memory), and no efficiency was set against a measured one."}, "notes": ["Strongest means of largest area. Widths aren't calculated, and a narrow line may stand taller.", "Only a few kinds of bond are examined in naming a mode's motion, so it may also stretch others.", "The remaining notes are on the crystal's structure and ground state.", "The gap in r²SCAN is typically 20 to 30% too narrow, by our tests."], "caution": "Some of these results are doubtful; see the notes after them.", "structure": {"cell": {"a": 5.534, "b": 5.574, "c": 10.975}, "sites": [["Zn", "4c", 0, 0.25, 0.1166], ["Ge", "4c", 0, 0.25, 0.6223], ["As", "4a", 0.7533, 0, 0.25], ["P", "4b", 0.25, 0.992, 0]], "relaxed_in": "r²SCAN", "starting_structure": "a calculated one from the Materials Project"}, "values": {"lines_allowed_by_symmetry": 21, "strongest_line_cm-1": 243, "strongest_line_percent_of_area": 21, "strongest_line_efficiency_1e-9_per_cm_per_sr": 2900, "total_efficiency_1e-9_per_cm_per_sr": 14000, "lines": [{"frequency_cm-1": 87, "symmetry": "B2", "area_percent_of_strongest": 6, "kinetic_energy_and_motion": "Zn 53%, As 19%, Ge 17%"}, {"frequency_cm-1": 89, "symmetry": "B3", "area_percent_of_strongest": 6, "kinetic_energy_and_motion": "Zn 54%, As 17%, Ge 16%"}, {"frequency_cm-1": 109, "symmetry": "B1", "area_percent_of_strongest": "<1", "kinetic_energy_and_motion": "Zn 42%, Ge 31%, As 23%"}, {"frequency_cm-1": 113, "symmetry": "A", "area_percent_of_strongest": 23, "kinetic_energy_and_motion": "Zn 55%, As 21%, Ge 20%"}, {"frequency_cm-1": 117, "symmetry": "B2", "area_percent_of_strongest": 50, "kinetic_energy_and_motion": "As 45%, Ge 34%, Zn 21%"}, {"frequency_cm-1": 137, "symmetry": "B3", "area_percent_of_strongest": 32, "kinetic_energy_and_motion": "Ge 53%, Zn 28%, P 18%"}, {"frequency_cm-1": 191, "symmetry": "B3", "area_percent_of_strongest": 12, "kinetic_energy_and_motion": "Zn 67%, Ge 24%"}, {"frequency_cm-1": 197, "symmetry": "B2", "area_percent_of_strongest": 6, "kinetic_energy_and_motion": "Zn 53%, Ge 44%"}, {"frequency_cm-1": 220, "symmetry": "A", "area_percent_of_strongest": 53, "kinetic_energy_and_motion": "As 59%, Zn 33%"}, {"frequency_cm-1": 226, "symmetry": "B1", "area_percent_of_strongest": 6, "kinetic_energy_and_motion": "As 75%, Zn 16%"}, {"frequency_cm-1": 237, "symmetry": "B2", "area_percent_of_strongest": "<1", "kinetic_energy_and_motion": "As 58%, Zn 42%"}, {"frequency_cm-1": 243, "symmetry": "A", "area_percent_of_strongest": 100, "kinetic_energy_and_motion": "Ge 66%, As 17%"}, {"frequency_cm-1": 248, "symmetry": "B1", "area_percent_of_strongest": 31, "kinetic_energy_and_motion": "As 68%, Ge 20%"}, {"frequency_cm-1": 272, "symmetry": "B3", "area_percent_of_strongest": 7, "kinetic_energy_and_motion": "Ge 52%, As 43%"}, {"frequency_cm-1": 276, "symmetry": "B2", "area_percent_of_strongest": 21, "kinetic_energy_and_motion": "Ge 51%, As 47%"}, {"frequency_cm-1": 319, "symmetry": "B3", "area_percent_of_strongest": 3, "kinetic_energy_and_motion": "P 79%, Zn 20%; stretches Zn–P"}, {"frequency_cm-1": 328, "symmetry": "B1", "area_percent_of_strongest": 2, "kinetic_energy_and_motion": "P 87%; stretches Zn–P"}, {"frequency_cm-1": 350, "symmetry": "A", "area_percent_of_strongest": 57, "kinetic_energy_and_motion": "P 86%; stretches Ge–P and Zn–P"}, {"frequency_cm-1": 351, "symmetry": "B2", "area_percent_of_strongest": 15, "kinetic_energy_and_motion": "P 71%, Ge 24%; stretches Ge–P and Zn–P"}, {"frequency_cm-1": 359, "symmetry": "B3", "area_percent_of_strongest": 28, "kinetic_energy_and_motion": "P 75%, Ge 24%; stretches Ge–P"}, {"frequency_cm-1": 361, "symmetry": "B1", "area_percent_of_strongest": 29, "kinetic_energy_and_motion": "P 83%, Ge 16%; stretches Ge–P"}], "optical_modes_by_where_symmetry_allows_them": {"Raman": "4A", "Raman and infrared": "5B1 + 6B2 + 6B3"}, "mean_electronic_permittivity": 11.8}, "ground_state": {"method": "r²SCAN", "program": "dft", "energy_above_hull_meV_per_atom": 7, "magnetic_order": "none"}, "notes_on_the_results": {"notes": ["In the vibration at 243 cm⁻¹, with the largest move of an atom taken as 0.1 Å, the first-order changes of length include +0.03 Å for Ge–P (2.35 Å long), +0.05 Å for Zn–P (2.37 Å long) and −0.09 Å for Ge–As (2.42 Å long).", "With a least direct gap of only 1.22 eV in r²SCAN, the Raman strengths are rough, and in our test a gap of 1.2 eV gave ZnO the wrong strongest line. They grow fast as a gap narrows, so any error in the gap shows in them, and a laser of 2.33 eV that is near the real gap, or above it, gives other strengths, by resonance.", "Polar modes are given at their transverse frequencies, with only the Raman area that is scattered within about 15 cm⁻¹ of those. Their longitudinal and oblique waves scatter at other frequencies, up to 370 cm⁻¹, and are left out of the lines, the total and the shares.", "A separate calculation of its harmonic spectrum, by frozen waves, found no imaginary mode at its own wavevectors."]}, "run_times": {"this_property": ["r²SCAN DFPT Γ-point phonons, permittivity and Born charges with their ground state (8 atoms, 128 k-points, 432-point k-mesh for the density and further k-points of its own for the field's response): 83 s on 16 vCPUs (AMD EPYC).", "r²SCAN DFPT Raman tensors and χ⁽²⁾ with their ground state (8 atoms, 4×4×4 k-mesh, 10×10×10 k-mesh for the density and further k-points of its own for the field's response): 9.8 min on 16 vCPUs (AMD EPYC).", "Together these used 3.0 vCPU-hours."]}}